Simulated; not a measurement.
{"formula": "Cs2PS4", "space_group": "P2_1/m", "property": "band gap", "method": {"name": "HSE06, without phonons or spin–orbit coupling", "program": "dft", "known_error": "In our tests HSE06 closed several narrow gaps, of up to 0.3 eV, and an optical one of 0.75 eV. A zero can also be false where the real crystal has a lower symmetry."}, "notes": ["The calculation keeps the crystal's symmetry, so it could miss a gap that needs orbitals or charges to order, or atoms to pair."], "caution": "The crystal's structure or ground state is in some doubt; see the notes after the results.", "values": {"band_gap_eV": 0.0}, "structure": {"cell": {"a": 7.44, "b": 5.801, "c": 11.548, "beta": 100.96}, "sites": [["Cs", "2e", 0.2296, 0.25, 0.4784], ["Cs", "2e", 0.2925, 0.25, 0.9391], ["P", "2e", 0.7272, 0.25, 0.7742], ["S", "2e", 0.826, 0.25, 0.9464], ["S", "2e", 0.9258, 0.25, 0.6772], ["S", "4f", 0.4694, 0.0056, 0.2754]], "relaxed_in": "r²SCAN+rVV10", "starting_structure": "a calculated one from the Alexandria database"}, "ground_state": {"method": "r²SCAN+rVV10", "program": "dft", "energy_above_hull_meV_per_atom": 121, "band_gap_eV": 0.0, "magnetic_order": "none"}, "notes_on_the_results": {"notes": ["The remaining notes are on the crystal's structure and ground state.", "The crystal's relaxation moved far from the starting structure."]}, "run_times": {"this_property": ["HSE06 single point with band energies (14 atoms, 36 k-points, bands at 8 k-points): 29 s on 32 vCPUs (Intel Xeon)."]}}